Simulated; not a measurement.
{"formula": "AgCd2GaS4", "space_group": "I-42m", "property": "Seebeck coefficient against doping and temperature", "of": {"carriers": "electrons"}, "method": {"name": "Boltzmann equation at a constant relaxation time, on r²SCAN's bands with spin–orbit coupling", "program": "The DFT code and BoltzTraP2 26.3.1", "known_error": "In our only tests with gaps over 1 eV in r²SCAN, on three oxides and TiCoSb, whose gaps reach 2.2 eV, it fell short of all 14 measured coefficients, typically by a third."}, "notes": ["BoltzTraP2 interpolated the bands from 171 k-points that symmetry leaves distinct, and misses further points near the edges by about 1 meV.", "Each mass is that of one parabolic band with as many electrons and the same conductivity or Seebeck coefficient.", "The values without an axis are for grains of all orientations side by side.", "While one sign of carrier conducts, the coefficient depends on how the relaxation time changes with energy, and not on its length. The second set of values has scattering in proportion to the density of states, which in doped crystals missed measurements by more, nearly always falling short, and sometimes had the wrong sign.", "The highest power factor is sought among the dopings of 10¹⁷ to 10²¹ per cm³ that give the coefficient the carriers' own sign, and leave the Fermi level within 0.5 eV of the gap.", "Doping only moves the Fermi level in the static crystal's bands, which is crude at 10²¹ per cm³. Phonon drag and polarons are left out, and whether the crystal can be so doped or so heated isn't calculated.", "The remaining notes are on the crystal's structure and ground state.", "r²SCAN puts Cu's and Ag's filled d levels too high, so such a compound's gap is typically 0.6 to 1.1 eV too narrow, and can close."], "caution": "Some of these results are doubtful; see the notes after them.", "values": {"net_doping_per_cm3": [1e+18, 1e+19, 1e+20, 1e+21], "seebeck_coefficient_microvolt_per_K": {"300 K": [-268, -103, -28, null], "600 K": [-359, -175, -56, null], "900 K": [-415, -225, -82, null]}, "seebeck_coefficient_with_scattering_by_density_of_states_microvolt_per_K": {"300 K": [-217, -67, -9, null], "600 K": [-303, -125, -21, null], "900 K": [-355, -168, -35, null]}, "seebeck_coefficient_by_axis_microvolt_per_K": {"a": {"300 K": [-268, -104, -28, null], "600 K": [-359, -175, -56, null], "900 K": [-416, -226, -83, null]}, "c": {"300 K": [-268, -103, -28, null], "600 K": [-358, -175, -56, null], "900 K": [-415, -225, -82, null]}}, "conductivity_over_relaxation_time_1e18_per_ohm_m_s": {"300 K": [0.16, 1.5, 11, null], "600 K": [0.15, 1.4, 11, null], "900 K": [0.14, 1.3, 11, null]}, "conductivity_over_relaxation_time_by_axis_1e18_per_ohm_m_s": {"a": {"300 K": [0.16, 1.5, 11, null], "600 K": [0.14, 1.4, 11, null], "900 K": [0.13, 1.3, 11, null]}, "c": {"300 K": [0.16, 1.5, 11, null], "600 K": [0.15, 1.4, 11, null], "900 K": [0.14, 1.4, 11, null]}}, "undoped_seebeck_coefficient_microvolt_per_K": {"900 K": -663}, "undoped_seebeck_coefficient_with_scattering_by_density_of_states_microvolt_per_K": {"900 K": -764}, "undoped_seebeck_coefficient_by_axis_microvolt_per_K": {"a": {"900 K": -649}, "c": {"900 K": -689}}, "undoped_conductivity_over_relaxation_time_1e18_per_ohm_m_s": {"900 K": 0.0012}, "undoped_conductivity_over_relaxation_time_by_axis_1e18_per_ohm_m_s": {"a": {"900 K": 0.0012}, "c": {"900 K": 0.0013}}, "undoped_carriers_of_each_sign_per_cm3": {"900 K": 8400000000000000.0}, "fermi_level_above_the_conduction_band_bottom_eV": {"300 K": [-0.01, 0.09, 0.38, null], "600 K": [-0.08, 0.06, 0.37, null], "900 K": [-0.18, 0.02, 0.35, null]}, "conductivity_mass_in_electron_masses": {"300 K": [0.18, 0.19, 0.25, null], "600 K": [0.19, 0.2, 0.26, null], "900 K": [0.21, 0.21, 0.26, null]}, "seebeck_mass_in_electron_masses": {"300 K": [0.17, 0.17, 0.2, null], "600 K": [0.17, 0.18, 0.2, null], "900 K": [0.18, 0.18, 0.21, null]}, "highest_power_factor_over_relaxation_time_1e10_W_per_m_K2_s": {"300 K": 1.6, "600 K": 4.5, "900 K": 8.1}, "doping_at_that_power_factor_per_cm3": {"300 K": 6e+18, "600 K": 2e+19, "900 K": 4e+19}, "seebeck_coefficient_at_that_power_factor_microvolt_per_K": {"300 K": -133, "600 K": -134, "900 K": -136}, "gap_of_these_bands_eV": 1.44}, "structure": {"cell": {"a": 5.829, "c": 11.036}, "sites": [["Ag", "2a", 0, 0, 0], ["Cd", "4d", 0, 0.5, 0.25], ["Ga", "2b", 0, 0, 0.5], ["S", "8i", 0.2292, 0.2292, 0.3834]], "relaxed_in": "r²SCAN", "starting_structure": "a calculated one from the Alexandria database"}, "ground_state": {"method": "r²SCAN", "program": "dft", "energy_above_hull_meV_per_atom": 1, "magnetic_order": "none"}, "notes_on_the_results": {"notes": ["The bands have a gap of 1.44 eV, against a gap of 1.45 eV without spin–orbit coupling.", "Within 0.3 eV of their bottom, the conduction bands have minima at Γ (one valley).", "The undoped values hang on the gap, and the coefficient above all on the assumption that electrons and holes have the same relaxation time. At 900 K they hold only for a perfect crystal, since a real one's defects can outnumber so few carriers. At 900 K the coefficient can be tens of μV/K off, since the sums count no state over 18 kT from the Fermi level. At 300 and 600 K the gap is too wide for the sums to give them.", "A null Seebeck coefficient at one doping is where the Fermi level would lie over 0.5 eV beyond the gap, which wasn't calculated."]}, "run_times": {"this_property": ["r²SCAN+SOC single point with band energies, 3 runs (8 atoms, 75 k-points): from 10 s (bands at 27 k-points) to 24 s (bands at 110 k-points) on 16 vCPUs (AMD EPYC), summing to 48 s.", "r²SCAN+SOC single point with band energies (8 atoms, 75 k-points, bands at 3 k-points): 16 s on 4 vCPUs (AMD EPYC).", "BoltzTraP2, band interpolation and Boltzmann transport (8 atoms, 10 bands, 171 irreducible k-points): 8 s on 4 vCPUs (Intel Xeon).", "BoltzTraP2, band interpolation and search for valleys (8 atoms, 10 bands, 171 irreducible k-points): 9 s on 4 vCPUs (Intel Xeon).", "Together these used 15 vCPU-minutes."]}}